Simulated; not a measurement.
{"film": "amorphous InGaZnO₄ of low density (5.53 g/cm³)", "defect": "one H in an oxygen vacancy", "series": "Single H atoms in oxygen vacancies in amorphous InGaZnO₄ of low density (5.53 g/cm³), from site to site", "method": "Plane-wave PAW DFT in our DFT code, at the one k-point (¼, ¼, ¼) and at the film's own fixed lattice. r²SCAN found the structures, with the middle of a smooth cutoff at 330 eV in the searches and then at 540 eV. HSE06, DD-PBE0 and HISS are single points at those structures, at 510 eV. DD-PBE0 has 1/ε∞ = 0.292 of exact exchange, by the film's calculated ε∞, and HISS is a double range-separated hybrid. An even number of electrons was relaxed without spin, and then tested for a lower magnetic state in r²SCAN, but in the hybrids only at saddles with a narrow gap. \"HSE06, relaxed\" is no single point, but has each structure converged again in HSE06. At each charge DFT relaxed starting structures about the site, and for a full shell that stayed there a learned potential proposed more. The lowest form at the site was taken, which needn't be the lowest in the cell. Where hops were searched, it then settled, step by step, into any lower minimum that it reaches with its electrons kept, either over less than 0.2 eV or, if that minimum is no hop away, by a way no higher than its lowest hop. Values are for the settled form unless they say otherwise. Only forms with the H on metal were searched, and a hydroxyl beside trapped electrons may lie lower. Further electrons count as the defect's if a metal within 4.2 Å of the H has a good share of them, so their trap may be a new bond beside it. Some starts at −1 moved metals or an O by 1 to 3 Å to make room for one, and how fast such a form arises is unknown. The learned potential followed up only the first round of those starts, and only where that gave a new or lower form. A formation energy has the Fermi level at the conduction edge, counts O from ½O₂ and H from ½H₂ at rest, and has Kumagai and Oba's correction for a charge's images. A level (q/q′) is the Fermi level at which those charges tie. Levels are counted from the same method's conduction edge in the perfect cell, with its atoms at rest, so a negative one is in the gap and a positive one in the band. That edge is at Γ, from a 2×2×2 mesh. Electrons that spread over more than a quarter of the atoms are the band's, and give no value. Atoms' shares and charges, lengths and harmonic wavenumbers are r²SCAN's. A free energy adds the ideal gas and three modes for each atom that comes or goes, and no other change in the film's vibrations or edges. To see whether the glass itself had relaxed, each full shell's form was undone, with any missing O put back in the best of up to 25 holes. A form one hop away wasn't, and may include such a gain. It's the end of one of the lowest few hops, and others may end lower. In, Ga and Zn count as bonded to O within 2.65, 2.35 and 2.5 Å, and to H within 2.45, 2.2 and 2.25. A bond to O is broken or made if it passes that by 0.15 Å on both sides. Coordinates are in Å from the O, the vacant site, the H or the middle of two H.", "film's_making": "The film is modelled by 8 cubic, periodic and stoichiometric cells of 168 atoms, with no surface and no hydrogen of their own. A learned potential cooled each from a melt, at 10 K/ps from 1,900 to 700 K, in a swollen box that it then released, which left it less dense, with wider voids. r²SCAN relaxed the cells to zero pressure, though a cube keeps a shear stress of about 1 GPa, and aged them: it put a vacancy (neutral, and +2) or a proton at each O, or a hydride beside each metal atom, relaxed, undid that and relaxed again, and kept any form that was over 0.04 eV lower with no O–O or metal–metal bond. A wider search can still find lower ones. A sputtered or ALD film isn't made so, and its structure may differ.", "known_errors": "At 34 sites r²SCAN's search was repeated with twice the effort and another seed. Of their 60 forms, 49 kept their energy within 0.05 eV. Seven came out lower, by up to 0.4 eV (about 30% of r²SCAN's gap), and four higher, by up to 0.75. Forms in five compositions were relaxed again in cells eight times as large, in r²SCAN at the lower cutoff and with no new search. Some bare vacancies then gave their electrons to the band, and fell by 0.4 to 1.5 eV (30% of r²SCAN's gap or more), so the small cell can hold forms that a film wouldn't. They were all three neutral ones whose filled level lay within 0.3 eV of the conduction edge, three of 13 from there to 0.7, and seven of nine at +1 within 0.6, but none of 13 deeper forms. With electrons kept at the defect, 39 levels moved by 0.05 eV (root mean square; 4% of that gap), and 81 formation energies by 0.06, but 20 others, in which more than five atoms move over 0.5 Å, by 0.18 (15%). At the same structures, 16 r²SCAN levels differed in VASP by 0.04 eV, and 40 formation energies by 0.07 (root mean squares; 3 and 5% of the gap). From each method's conduction edge, 29 levels lay on average 0.57 eV higher in r²SCAN than in the RPA with G₀W₀'s edge, and 0.40 higher in HSE06 (19 and 14% of G₀W₀'s gap). DD-PBE0's and HISS's differed from the RPA's by 2 and 5% of it (root mean squares), though their gaps are 17% wider. Those tests were made before starts that rearrange the film were added at −1. With about twice the starts, that form's energy then stayed within 0.05 eV at 11 of 16 sites, fell at two, by up to 0.7 eV (about half of r²SCAN's gap), and rose at three, by up to 0.5. In cells eight times as large, 20 forms with two electrons trapped beside one H were relaxed again too. Five of the nine whose filled level lay over r²SCAN's conduction edge or within 0.3 eV of it gave them to the band, but none of 11 deeper ones. With their electrons kept, their levels moved by 0.05 eV (root mean square; 3% of r²SCAN's gap). ", "lab_check": "We found no measured thermodynamic level or formation energy of this defect in an amorphous film, so those and their trends with composition are unchecked. In crystalline ZnO, r²SCAN makes H on an O site a shallow donor, as is observed. Five of hydrogen's harmonic wavenumbers in crystalline ZnO and In₂O₃ were 5.3% from measured ones in r²SCAN (root mean square, with the stretches' anharmonicity taken out), which just misses our bar of 5%. This defect's two were 8% low and 5% high. HSE06's gap of amorphous InGaZnO₄ is 21% under measured ones, and DD-PBE0's and HISS's are 8 to 9% over.", "cell": {"atoms": "In24 Ga24 Zn24 O96", "side_Å": 13.09, "film's_density_g/cm³": 5.53}, "site": "cell 5, site 99 (In2Ga), an O that was chosen at random, apart from its cell's others", "that_O_in_the_perfect_film": {"its_metals_(and_how_many_O_each_has)": "Ga at 1.84 Å (4 O), In at 2.05 Å (5 O), In at 2.34 Å (6 O)", "Bader_charge_e": -1.29, "electron's_potential_energy_over_the_mean_at_O_eV": 0.46, "atoms_within_3.5_Å_xyz": "O 0.00 0.00 0.00; Ga 0.96 1.49 0.50; In 1.00 -0.88 -1.56; In -1.98 -1.13 0.55; O -0.47 2.55 1.08; O 0.69 -2.77 0.42; O -2.81 0.70 -0.10; O -1.90 0.24 2.33; O 2.82 -1.10 -0.20; O -1.60 -2.23 -1.31; Ga -2.16 1.75 1.27; O 1.69 2.45 -0.91; O 2.38 1.21 1.63; Zn 2.62 -0.71 1.75; O -0.03 -0.72 -3.41"}, "cell's_gap_eV": {"r²SCAN": 1.24, "HSE06": 2.42, "DD-PBE0": 3.53, "HISS": 3.3, "HSE06, relaxed": 2.49}, "calculated_static_permittivity_in_the_correction": 11.0, "charges": [{"charge": "+1", "starting_structures": "23", "hydrogen_is": "H on metal", "hydrogen": [{"nearest_O_Å": 2.647, "its_metals": "Ga at 1.66 Å (3 O), In at 1.92 Å (5 O)", "Bader_charge_e": -0.45}], "from_the_chosen_site_Å": 0.49, "film's_change": {"furthest_move": "In by 0.38 Å"}, "atoms_within_3.5_Å_xyz": "H 0.00 0.00 0.00; Ga 0.81 1.31 0.64; In 0.75 -1.22 -1.28; O -0.69 2.22 1.27; O 1.47 2.31 -0.72; O 2.51 -1.40 0.04; O -2.88 0.36 0.04; O 0.30 -2.83 0.62; O 2.13 0.89 1.81; Ga -2.38 1.41 1.48; In -2.66 -1.55 0.88; Zn 2.30 -1.03 2.00; O -0.35 -1.03 -3.04; O -2.18 -0.13 2.51; O -2.03 -2.50 -0.99; O 2.33 -0.37 -2.51", "H's_wavenumbers_cm⁻¹": [1599, 1024, 594], "formation_energy_eV": {"r²SCAN": 2.81, "HSE06": 2.85, "DD-PBE0": 3.33, "HISS": 3.38, "HSE06, relaxed": 2.89}, "of_which_the_images'_correction_in_r²SCAN_eV": 0.12, "a_lower_form_one_hop_away": {"hop": "from H on metal to a hydroxyl", "barrier_in_r²SCAN_eV": 1.34, "formation_energy_eV": {"r²SCAN": 2.12, "HSE06": 2.04, "DD-PBE0": 2.52, "HISS": 2.6, "HSE06, relaxed": 2.08}}, "to_add_for_a_free_energy_eV": {"for its O, against 0.2 bar of O₂": {"100 °C": -0.38}, "for its H, against 0.05 bar of H₂": {"100 °C": 0.31, "250 °C": 0.44}, "note": "Those two gases can't be in equilibrium together. In H₂, water sets a far lower potential for O, which wasn't calculated."}}, {"charge": "0", "starting_structures": "7, of which 5 gave electrons to the conduction band", "hydrogen_is": "H on metal", "hydrogen": [{"nearest_O_Å": 2.734, "its_metals": "Ga at 1.55 Å (3 O)", "Bader_charge_e": -0.38}], "trapped_electrons": {"of_the_highest_filled_level": "In with 4 O has 23% (and gains 0.39 e)"}, "from_the_chosen_site_Å": 0.26, "film's_change": {"furthest_move": "In by 2.73 Å", "move_over_0.5_Å": "1 In and 1 Zn", "bonds_broken": "2 In–O and 1 Zn–O", "bonds_made": "2 In–O"}, "trapped_electrons'_Kohn–Sham_level_eV": {"r²SCAN": 0.04, "HSE06": -0.34, "DD-PBE0": -1.22, "HISS": -0.68, "HSE06, relaxed": -0.58}, "formation_energy_eV": {"r²SCAN": 4.35, "HSE06": 4.3, "DD-PBE0": 4.4, "HISS": 4.69, "HSE06, relaxed": 4.29}}, {"charge": "−1", "starting_structures": "69, of which 39 gave electrons to the conduction band, 2 trapped their charge elsewhere in the film and 6 went to another place or bonding", "hydrogen_is": "H on metal", "hydrogen": [{"nearest_O_Å": 2.764, "its_metals": "Ga at 1.58 Å (3 O)", "Bader_charge_e": -0.43}], "trapped_electrons": {"of_the_highest_filled_level": "In with 2 O has 27% (and gains 0.92 e), Zn with 4 O has 14% (and gains 0.24 e)", "closest_of_those_metals": "In–Zn at 2.56 Å, against 4.35 in the perfect film"}, "from_the_chosen_site_Å": 0.71, "film's_change": {"furthest_move": "In by 2.12 Å", "move_over_0.5_Å": "1 In, 1 O and 1 Zn", "bonds_broken": "2 In–O and 1 Zn–O", "bonds_made": "1 Ga–O"}, "atoms_within_3.5_Å_xyz": "H 0.00 0.00 0.00; Ga 0.57 1.28 0.74; In 0.06 0.74 -2.37; O -0.95 2.21 1.37; O 1.86 0.90 2.00; O 2.56 -1.36 0.18; O 0.04 -2.86 0.64; O 1.35 2.59 -0.30; Zn 2.04 -1.03 2.02; O -3.14 0.41 0.01; O 1.96 -0.19 -2.67; In -2.85 -1.51 0.84; Ga -2.65 1.45 1.47; Ga 3.16 -0.49 -1.32; O -0.72 -0.92 -3.28; Zn -0.14 3.15 -1.51", "H's_wavenumbers_cm⁻¹": [1796, 671, 595], "trapped_electrons'_Kohn–Sham_level_eV": {"r²SCAN": -0.51, "HSE06": -1.19, "DD-PBE0": -2.17, "HISS": -1.73, "HSE06, relaxed": -1.24}, "formation_energy_eV": {"r²SCAN": 4.48, "HSE06": 4.07, "DD-PBE0": 3.65, "HISS": 3.95, "HSE06, relaxed": 4.03}, "of_which_the_images'_correction_in_r²SCAN_eV": 0.07, "to_add_for_a_free_energy_eV": {"for its O, against 0.2 bar of O₂": {"100 °C": -0.38}, "for its H, against 0.05 bar of H₂": {"100 °C": 0.3}, "note": "Those two gases can't be in equilibrium together. In H₂, water sets a far lower potential for O, which wasn't calculated."}}], "level_(+1/−1)_from_the_conduction_edge_eV": {"r²SCAN": 0.84, "HSE06": 0.61, "DD-PBE0": 0.16, "HISS": 0.28, "HSE06, relaxed": 0.57}, "that_level_with_the_lower_forms_one_hop_away_eV": {"r²SCAN": 1.18, "HSE06": 1.02, "DD-PBE0": 0.56, "HISS": 0.67, "HSE06, relaxed": 0.98}, "stable_charge_at_the_conduction_edge,_before_any_hop": {"r²SCAN": "+1", "HSE06": "+1", "DD-PBE0": "+1", "HISS": "+1", "HSE06, relaxed": "+1"}, "those_methods_agree_on_it": true, "formation_energy_of_this_site's_vacancy_with_no_H,_before_any_settling_elsewhere,_by_charge_eV": {"+2": {"r²SCAN": 3.74, "HSE06": 3.96, "DD-PBE0": 4.91, "HISS": 4.92, "HSE06, relaxed": 4.01}, "0": {"r²SCAN": 3.12, "HSE06": 2.91, "DD-PBE0": 2.97, "HISS": 3.23, "HSE06, relaxed": 2.91}}, "energy_of_filling_it_from_H₂,_for_each_H,_with_electrons_at_the_conduction_edge_eV": {"from charge 0 to +1": {"r²SCAN": -0.31, "HSE06": -0.06, "DD-PBE0": 0.36, "HISS": 0.15, "HSE06, relaxed": -0.03}, "from charge +2 to +1": {"r²SCAN": -0.94, "HSE06": -1.1, "DD-PBE0": -1.59, "HISS": -1.54, "HSE06, relaxed": -1.12}}, "notes": ["At charge 0, in r²SCAN, HSE06 and relaxed HSE06, the highest filled level lies over the conduction edge or within 0.6 eV of it, so in a larger cell the band may take its electrons.", "At charge −1, a start whose charge was trapped further off, and so doesn't count as this defect's, lay 0.2 eV lower in the search."], "note_on_the_runs": "A run of rough relaxations has up to four, with the time of all and the steps of the longest.", "run_times": ["rough r²SCAN relaxations of a search, in our DFT code, 13 runs (168 atoms): 53 to 443 s each on 8 vCPUs (AMD EPYC).", "relaxations with a learned potential, and not DFT, 2 runs (168 atoms): 5 to 6 s each on one shared H100.", "rough r²SCAN relaxations of a search, in our DFT code, 23 runs (168 atoms): 217 to 1,981 s each on 4 vCPUs (AMD EPYC, Intel Xeon).", "r²SCAN relaxation and single point, in our DFT code, 4 runs (168 atoms): 163 to 340 s each on 8 vCPUs (AMD EPYC).", "single points in HSE06, DD-PBE0, HISS, with the search for lower states, in our DFT code, 2 runs (168 atoms): 41 to 55 s each on one H200.", "HSE06 relaxation and single point, in our DFT code, 2 runs (168 atoms): 21 to 25 s each on one H200.", "r²SCAN force constants by finite differences, in our DFT code, 3 runs (168 atoms): 230 to 330 s each on 8 vCPUs (AMD EPYC, Intel Xeon).", "single points in HSE06, DD-PBE0, HISS, with the search for lower states, in our DFT code, 2 runs (168 atoms): 45 to 174 s each on one H100.", "HSE06 relaxation and single point, in our DFT code, 2 runs (168 atoms): 26 to 60 s each on one H100.", "the molecule O₂ in each method, in our DFT code (2 atoms): 229 s on 8 vCPUs (AMD EPYC).", "the molecule H₂ in each method, in our DFT code (2 atoms): 53 s on one H200.", "single points in r²SCAN, HSE06, DD-PBE0, HISS, with the search for lower states, in our DFT code (168 atoms): 127 s on one H200.", "single points in HSE06, with the search for lower states, in our DFT code (168 atoms): 36 s on one H200."]}